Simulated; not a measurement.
{"molecule": "Si(OEt)4", "what": "The cross section and rate for the ionisation of tetraethoxysilane (TEOS) by electrons, with its polarisability, in the gas", "formula": "C8H20O4Si", "ligands": {"OEt": "ethoxo"}, "about": "Each species is calculated as one molecule in vacuum, in its lowest form found. Molecules are chosen to fill series, and some have never been made.", "series": ["The ions of M(OEt)4, in the gas", "The ions of Si(OEt)3X, in the gas", "The ions of SiX4, in the gas", "The ions of SiH₄₋ₙ(OEt)ₙ, in the gas", "The ions of SiMe₄₋ₙ(OEt)ₙ, in the gas", "The ions of SiF₄₋ₙ(OEt)ₙ, in the gas", "The ions of SiCl₄₋ₙ(OEt)ₙ, in the gas", "The ions of Si(NMe2)₄₋ₙ(OEt)ₙ, in the gas", "The ions of Si(OH)₄₋ₙ(OEt)ₙ, in the gas", "The ions of Si(OMe)₄₋ₙ(OEt)ₙ, in the gas", "The ions of Si(OEt)ₙ, in the gas"], "method": {"structure": "The lowest form found of the neutral, a singlet, from starts that the learned potential OrbMol-v2 proposed. It was relaxed in ωB97X-D3(BJ), in PySCF.", "cross_section": "The binary-encounter-Bethe (BEB) model of Kim and Rudd (Phys. Rev. A 50, 3954), a formula with no fitted constant, on the binding and kinetic energies of Hartree–Fock orbitals from PySCF 2.15.1. Those are in def2-TZVP. The level with the largest share (97%) of the orbital that ωB97X-D3(BJ)'s ion lacks is moved to ωB97M-V's vertical ionisation energy, as is any that lies above that, and the others keep Hartree–Fock's energies, which are often too deep. The rates depend strongly on those levels, so they're rougher than the peak. It's the total over all the ions that a collision gives, but leaves out excitation followed by autoionisation. Orbitals of like energies are listed together. Atoms beyond Ne have that basis uncontracted, and SBKJC core potentials, after Huo and Kim (Chem. Phys. Lett. 319, 576). Ionisation from those cores is left out.", "on_G₀W₀'s_levels": "The same sum, on ωB97X-D3(BJ)'s orbitals in that basis, with their binding energies from PySCF's G₀W₀ (density-fitted, by analytic continuation), and with no level moved. Each estimates a band of the photoelectron spectrum, without spin–orbit coupling, though beyond about 20 eV a real band often breaks up into satellites. Levels that DFT puts deeper than 40 eV only keep DFT's energies, and are marked so. A level's make-up is Löwdin's, in the free atoms' orbitals.", "dipole_and_polarisability": "ωB97M-V without its VV10 term, in PySCF, with all electrons in x2c-TZVPPall and diffuse functions. The polarisability is the electronic part alone, from the dipole in small static fields."}, "checks_against_measurements": ["On 13 measured peak cross sections of main-group molecules (etchants, CO2 and halides of Si, Ga, Ge and Sn), BEB on Hartree–Fock's levels is off by a mean of 1.54 Å² (20.6%), and it misses the limits that were set beforehand (20% in values, 50% in their differences, and 85% of those with the right sign). Its mean signed error is -9.8%, and its largest is 3.71 Å². Its differences between related molecules are 38% off, and 10 of the 11 that are clearly not zero have the right sign. On those 13, BEB on G₀W₀'s levels is off by 22.7%, and misses the limits too. On 7 more (alcohols, oxides of nitrogen and C2H2), which are too few to judge, the two are off by 12.5% and 20.6%, or 16.1% and 19.5% with a rough value for SiMe4.", "The rates, and the cross sections away from the peak, aren't checked.", "On 240 measured photoelectron bands up to 20 eV, of 50 small closed-shell molecules with no metal (matched in order), G₀W₀ is off by a mean of 0.24 eV (1.6%) and at most 1.0 eV, which passes the limit of 3% that was set beforehand. On 58 measured first bands of closed shells, many with heavy atoms, G₀W₀ is off by a mean of 0.15 eV (1.3%) and at most 0.5 eV, which passes the limit of 3% that was set beforehand. Radicals' aren't checked.", "On 16 measured polarisabilities (of hydrides, halides, three metallocenes and OsO4), ωB97M-V is off by a mean of 0.31 Å³ (3.6%), which passes the limit of 6% that was set beforehand, as do its trends. It had no case like this one, so this counts as unchecked."], "vertical_ionisation_energy_eV": {"ωB97M-V": 10.04, "PBE0-D3(BJ)": 9.45, "r²SCAN-D4": 8.97, "B2GP-PLYP-D3(BJ)": 9.95}, "Hartree–Fock_orbitals_[binding_eV,kinetic_eV,electrons]": [[11.8, 55.5, 4, "moved to the ionisation energy"], [12.2, 47.5, 4], [12.5, 42.5, 4], [12.9, 43.6, 4], [14.1, 36.5, 6], [14.3, 31.9, 2], [14.6, 35.3, 8], [15.8, 42.0, 4], [16.5, 38.8, 4], [16.9, 36.0, 6], [17.1, 42.4, 2], [18.0, 35.0, 2], [18.4, 37.1, 4], [19.4, 39.7, 2], [22.7, 39.3, 6], [23.4, 37.6, 2], [27.4, 39.1, 8], [36.3, 70.1, 6], [37.4, 63.7, 2], [306.0, 436.0, 16], [558.9, 794.3, 8]], "BEB_cross_section_Å²": {"12 eV": 0.365, "15 eV": 2.12, "20 eV": 7.78, "30 eV": 17.4, "50 eV": 26.3, "70 eV": 28.9, "100 eV": 28.8, "200 eV": 23.7, "500 eV": 14.2, "1000 eV": 8.7}, "its_peak": {"eV": 83, "Å²": 29.2}, "BEB_rate_coefficient_for_Maxwellian_electrons_m³_per_s": {"kT = 2 eV": {"value": 3.4e-16, "with_the_methods'_highest_and_lowest_ionisation_energies": [3.4e-16, 5e-16]}, "kT = 3 eV": {"value": 3.5e-15, "with_the_methods'_highest_and_lowest_ionisation_energies": [3.5e-15, 4.2e-15]}, "kT = 5 eV": {"value": 2.8e-14, "with_the_methods'_highest_and_lowest_ionisation_energies": [2.8e-14, 3e-14]}, "kT = 10 eV": {"value": 1.7e-13, "with_the_methods'_highest_and_lowest_ionisation_energies": [1.7e-13, 1.8e-13]}}, "on_G₀W₀'s_levels": {"G₀W₀_levels_[binding_eV,kinetic_eV,electrons,make-up]": [[10.4, 60.1, 4, "72% O 2p"], [10.9, 52.2, 4, "58% O 2p"], [11.4, 47.8, 4, "48% O 2p, 27% H 1s"], [11.7, 48.0, 4, "44% O 2p, 31% C 2p"], [13.1, 37.0, 6, "44% C 2p, 33% H 1s"], [13.6, 33.4, 6, "49% C 2p, 33% H 1s"], [13.6, 35.8, 2, "43% C 2p, 29% H 1s"], [13.8, 31.5, 2, "53% C 2p, 33% H 1s"], [14.4, 40.1, 4, "58% C 2p, 26% O 2p"], [15.0, 38.1, 4, "48% C 2p, 31% O 2p"], [15.6, 31.7, 2, "56% C 2p, 24% H 1s"], [15.8, 35.4, 4, "51% C 2p, 23% O 2p"], [15.8, 43.1, 2, "40% C 2p, 39% O 2p"], [16.4, 32.5, 2, "49% C 2p, 26% O 2p"], [16.8, 36.4, 4, "40% C 2p, 35% O 2p"], [17.7, 39.1, 2, "34% C 2p, 31% O 2p"], [20.4, 40.9, 6, "32% C 2s, 29% H 1s"], [21.0, 38.6, 2, "28% C 2s, 26% O 2p"], [24.1, 40.5, 8, "51% C 2s, 26% H 1s"], [30.8, 70.2, 6, "65% O 2s"], [31.8, 62.8, 2, "61% O 2s"], [280.0, 435.5, 16, "99% C 1s", "DFT's"], [522.6, 793.8, 8, "100% O 1s", "DFT's"]], "BEB_cross_section_Å²": {"12 eV": 0.536, "15 eV": 3.22, "20 eV": 10.2, "30 eV": 21.0, "50 eV": 30.5, "70 eV": 32.9, "100 eV": 32.5, "200 eV": 26.4, "500 eV": 15.7, "1000 eV": 9.58}, "its_peak": {"eV": 80, "Å²": 33.1}, "BEB_rate_coefficient_for_Maxwellian_electrons_m³_per_s": {"kT = 2 eV": 4.7e-16, "kT = 3 eV": 4.7e-15, "kT = 5 eV": 3.6e-14, "kT = 10 eV": 2.1e-13}, "agreement": "Its first level, at 10.42 eV, is 4% above ωB97M-V's vertical ionisation energy. Its peak is 13% above that on Hartree–Fock's levels, and its rate at kT = 3 eV is 36% above theirs."}, "in_ωB97M-V": {"dipole_moment_D": 0.02, "mean_polarisability_Å³": 20.2}, "atoms_in_ωB97X-D3(BJ)_Å": "Si 0.000 0.000 0.000; C -1.728 -2.858 0.329; C -2.152 -1.588 -0.391; O -1.035 -0.871 -0.910; H -1.093 -2.624 1.198; H -1.156 -3.514 -0.345; H -2.613 -3.409 0.685; H -2.726 -0.934 0.287; H -2.798 -1.831 -1.250; C 0.360 2.605 2.081; C -0.374 1.299 2.340; O -0.901 0.737 1.142; H 0.722 3.035 3.029; H 1.227 2.444 1.421; H -0.307 3.336 1.598; H 0.296 0.570 2.825; H -1.231 1.467 3.013; C 2.037 -2.590 -0.665; C 2.323 -1.368 0.193; O 1.140 -0.851 0.796; H 1.557 -3.380 -0.067; H 1.365 -2.336 -1.499; H 2.974 -2.991 -1.084; H 3.009 -1.628 1.016; H 2.804 -0.579 -0.409; C -0.669 2.822 -1.691; C 0.190 1.648 -2.133; O 0.796 0.985 -1.027; H -0.072 3.545 -1.114; H -1.091 3.338 -2.568; H -1.502 2.482 -1.055; H -0.411 0.926 -2.710; H 1.011 1.995 -2.781", "run_times": ["ωB97X-D3(BJ) relaxations of a neutral species, with its vibrations, and its single points in four functionals and with spin–orbit coupling, and its ions at that structure, its Hartree–Fock orbitals and its dipole in small fields, in PySCF (33 atoms): 3,343 s on 16 vCPUs (AMD EPYC).", "ωB97X-D3(BJ) single points of a neutral and its cation, with the neutral's Hartree–Fock orbitals and G0W0 levels, in PySCF (33 atoms): 667 s on 16 vCPUs (AMD EPYC)."]}